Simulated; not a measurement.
{"formula": "Ba2Ca6Pt", "space_group": "Fm-3m", "property": "relaxed structure and formation energy", "method": {"name": "r²SCAN", "program": "our DFT code", "known_error": "On alloys and other crystals with few anions or none in our tests, it missed measured formation enthalpies by 0.05 eV per atom and volumes by 1.5% on average. Its competing phases and elements may have used any of our builds. Put on one zero, their energies agreed within 0.13 meV per atom in nine of ten, but about one magnetic run in fifty ended in another state."}, "notes": ["A learned potential took the relaxation's first steps, and DFT finished it. No distortion of lower symmetry was looked for, except any that an order of spins or orbitals brings, so the crystal may be unstable against one.", "The values with spin–orbit coupling rest on a further run, with no atom moved and the spins started along c. All the others leave it out. In our tests on six compounds, our DFT code and VASP differed by 0.01 eV per atom on average in the coupling's effect on the formation energy.", "The hull is built from a list of measured and predicted phases of these elements, in the same method. Most of those were relaxed by a learned potential and then loosely by DFT, which in a few left the potential's cell as it was.", "In our tests the cohesive energies of 22 transition metals missed by 0.4 eV per atom on average, and a compound carries its elements' errors in proportion.", "The states at the Fermi level are averaged over about 0.1 eV.", "The formation energy is relative to bcc Ba, fcc Ca and fcc Pt.", "Our list of phases has no other structure of this formula, so none was compared."], "caution": "Some of these results are doubtful; see the notes after them.", "values": {"formation_energy_eV_per_atom": -0.273, "energy_above_hull_meV_per_atom": 15, "cohesive_energy_eV_per_atom": 2.75, "band_gap_eV": 0.0, "states_at_fermi_level_per_eV_per_atom": 0.75, "unenhanced_sommerfeld_coefficient_mJ_per_K2_per_mol_of_atoms": 1.76, "density_g_per_cm3": 3.0, "volume_Å3_per_atom": 43.67, "magnetic_order": "ferromagnetic", "kind_of_order_is_decided_in_this_method": true, "net_moment_μB_per_formula_unit": 0.88, "formation_energy_with_spin_orbit_eV_per_atom": -0.262, "band_gap_with_spin_orbit_eV": 0.0, "dimensions_of_bonding": 3, "is_polar": false, "nearest_neighbours_Å": {"Ca–Pt": 2.84, "Ba–Ca": 4.11}, "neighbours": {"Ba": "12 Ca at 4.11 Å [cuboctahedron]", "Ca": "1 Pt at 2.84 Å, 4 Ca at 4.01 Å and 4 Ba at 4.11 Å", "Pt": "6 Ca at 2.84 Å [octahedron]"}, "lowest_mixture_of_other_formulas": [{"formula": "Ca5Pt", "space_group": "Pnma", "share_of_atoms": 0.667, "formation_energy_eV_per_atom": -0.432, "structure_is_by_analogy": true}, {"formula": "Ba", "share_of_atoms": 0.222}, {"formula": "Ca", "share_of_atoms": 0.111}], "energy_above_that_mixture_meV_per_atom": 15}, "structure": {"cell": {"a": 11.628}, "sites": [["Ba", "8c", 0.25, 0.25, 0.25], ["Ca", "24e", 0.2438, 0, 0], ["Pt", "4a", 0, 0, 0]], "relaxed_in": "r²SCAN", "before_relaxation": {"source": "a calculated one from the Alexandria database", "space_group": "Fm-3m", "cell": {"a": 11.568}, "sites": [["Ba", "8c", 0.25, 0.25, 0.25], ["Ca", "24e", 0.2457, 0, 0], ["Pt", "4a", 0, 0, 0]]}}, "notes_on_the_results": {"notes": ["The relaxed crystal is itself among the listed phases, one from Alexandria.", "DFT often gives a metal weak moments that the real one lacks, so this one's may not be real.", "Its states at the Fermi level have no value with spin–orbit coupling, since the ground state and the further runs with it and without it don't all have the same net moment, which may or may not be the coupling's doing."]}, "run_times": {"relaxation_and_ground_state": ["The learned potential PET-MAD, first guess at the structure, which DFT may not use (9 atoms): 13 s on 4 vCPUs (AMD EPYC).", "Our DFT code, r²SCAN single point, 6 runs (9 atoms): from 9 s (5×5×5 k-mesh, light settings) to 40 s (5×5×5 k-mesh, spin-polarised, light settings) on 4 vCPUs (AMD EPYC), summing to 2.1 min.", "Our DFT code, r²SCAN single point (18 atoms, 54 k-points, spin-polarised, light settings): 35 s on 16 vCPUs (AMD EPYC).", "Our DFT code, r²SCAN relaxation, 3 runs (9 atoms): from 9 s (6×6×6 k-mesh, 3 steps) to 21 s (5×5×5 k-mesh, spin-polarised, 5 steps) on 16 vCPUs (AMD EPYC), summing to 43 s.", "Our DFT code, r²SCAN single point with band energies (9 atoms, 6×6×6 k-mesh, bands at 29 k-points, spin-polarised): 18 s on 16 vCPUs (AMD EPYC).", "Our DFT code, r²SCAN single point with density of states, 2 runs (9 atoms, 4×4×4 k-mesh, 8×8×8 k-mesh for the density of states, spin-polarised): 17 to 21 s each on 16 vCPUs (AMD EPYC).", "Our DFT code, r²SCAN+SOC single point with density of states (9 atoms, 4×4×4 k-mesh, 8×8×8 k-mesh for the density of states): 63 s on 16 vCPUs (AMD EPYC).", "Together these used 62 vCPU-minutes."]}}